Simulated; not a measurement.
{"material": "a (001) superlattice of rock-salt MgO and BeO, with 4 and 2 planes of cations in turn, stress-free", "wanted": "its energy against competing phases", "series": ["a (001) superlattice of rock-salt MgO and BeO, stress-free: the number of planes of each changes", "a (hkl) superlattice of rock-salt MgO and BeO, with 4 and 2 planes of cations in turn, stress-free: the layers' plane changes"], "method": "Plane-wave PAW DFT in VASP 6.6.1 (a patched build, r10), at 0 K and without spin, in a neutral periodic cell, Mg₈Be₄O₁₂. It has a cutoff of 600 eV, mostly the GW potentials, a correction for Pulay stress, and 9 k-points, moved a quarter of a step off Γ. The learned potential PET-MAD searched for distortions from 34 shaken starts, and PBEsol relaxed its lowest minimum. Each functional relaxed the atoms and the lattice itself, and went on downhill wherever a vibration at Γ was unstable, alone or with a strain, whose stiffness was taken from the learned potential. So only distortions with this cell's period were tried. PBEsol then relaxed the cell again from the lowest minimum of at least eight more searches, each four times as long as the first and from another seed. None ended in another form of this phase that was clearly lower. Lower forms may remain. Each other phase has its own search and relaxations, in a cell and on a k-mesh of its own. The wurtzite cell had no test of its vibrations in DFT. HSE06's energies are for the r²SCAN+rVV10 structures, as PBEsol's on a fine k-mesh plus the hybrid's change from it on a coarse one.", "definitions": "A formula unit is that of the undoped host, MgO, with its share of any added or missing atoms. Energies have no zero-point or thermal part, and no surfaces. A cell's framework is the bonds of the cations on Mg's sites, up to 1.3 times each one's mean length. The cell counts as its phase while it keeps most of the ideal framework's bonds, gains few others, and keeps roughly its shape, so it may be tilted, distorted, or rebuilt around a dopant. Coordinations are Hoppe's effective ones. Wurtzite includes its flattened form, in which each atom has five bonds. Other compounds of these elements, which weren't tried, may lie lower.", "known_errors": ["Against measurements, where the first method is judged by marks that were set beforehand.", "Whether (Be,Mg)O films grow as rock salt or as wurtzite, in r²SCAN+rVV10, PBEsol, the LDA and HSE06: it's right in 2, 2, 2 and 2 of 2 (mark 100%). That passes.", "No superlattice has a check against measurements.", "No energy of splitting has a check against measurements.", "In four cases, finer k-meshes moved these energies by up to 1.5 meV per formula unit (6% of that difference), and HSE06's by up to 4 meV (1% of that one).", "The learned potential slightly favours polar forms. Of the first 135 cells that were searched again from another seed, two ended lower, by 1 and 4 meV per formula unit. "], "doubts": ["Some of these results are doubtful; see the notes after them."], "a_formula_unit_could_split_into": {"rock-salt MgO": 0.667, "wurtzite BeO": 0.333}, "its energy over the compounds into which it could split, in meV per formula unit": {"r²SCAN+rVV10": 261.1, "PBEsol": 244.5, "LDA": 253.1, "HSE06": 263.0, "methods_agree_on_the_sign": "yes"}, "each_phase_in_r²SCAN+rVV10": {"rock-salt": {"space_group": "Pmn2_1", "a_b_c_A": [4.24, 4.24, 3.781], "volume_per_formula_unit_A3": 16.98, "mean_bond_A_and_coordination": {"Mg": [2.088, 5.9], "Be": [1.653, 3.6]}, "framework's_bonds": {"ideal": 72, "lost": 8, "new": 0}, "largest_shift_from_an_ideal_site_A": 0.58, "HSE06_gap_eV": 6.36}, "rock-salt MgO": {"space_group": "Fm-3m", "a_b_c_A": [4.187, 4.187, 4.187], "volume_per_formula_unit_A3": 18.35, "mean_bond_A_and_coordination": {"Mg": [2.093, 6.0]}, "framework's_bonds": {"ideal": 48, "lost": 0, "new": 0}, "largest_shift_from_an_ideal_site_A": 0.0, "HSE06_gap_eV": 6.66}, "wurtzite BeO": {"space_group": "P6_3mc", "a_b_c_A": [2.691, 2.691, 4.37], "volume_per_formula_unit_A3": 13.7, "mean_bond_A_and_coordination": {"Be": [1.645, 4.0]}, "framework's_bonds": {"ideal": 16, "lost": 0, "new": 0}, "largest_shift_from_an_ideal_site_A": 0.03, "HSE06_gap_eV": 9.6}}, "notes_on_the_results": {"doubts": ["From some starts the learned potential relaxed the rock-salt cell into another structure, which it put about 83 meV per formula unit lower, so that cell is probably only metastable."]}, "run_times": ["a search with the learned potential PET-MAD, 3 runs (8 to 24 atoms): 26 to 125 s each on 16 vCPUs (AMD EPYC, Intel Xeon).", "PBEsol relaxation in VASP, 8 runs (8 to 24 atoms): 9 to 141 s each on 16 vCPUs (AMD EPYC, Intel Xeon).", "PBEsol forces on displaced atoms in VASP, 3 runs (16 to 24 atoms): 86 to 794 s each on 16 vCPUs (AMD EPYC, Intel Xeon).", "r²SCAN+rVV10 relaxation in VASP, 3 runs (8 to 24 atoms): 57 to 503 s each on 16 vCPUs (AMD EPYC, Intel Xeon).", "PBEsol permittivity and Born charges by perturbation theory in VASP, 3 runs (16 to 24 atoms): 111 to 234 s each on 16 vCPUs (AMD EPYC, Intel Xeon).", "r²SCAN+rVV10 forces on displaced atoms in VASP, 4 runs (16 to 24 atoms): 272 to 416 s each on 16 vCPUs (AMD EPYC).", "r²SCAN+rVV10 relaxation under constant forces in VASP (24 atoms): 287 s on 16 vCPUs (AMD EPYC).", "PBEsol relaxation under constant forces in VASP (24 atoms): 91 s on 16 vCPUs (AMD EPYC).", "LDA relaxation in VASP, 3 runs (8 to 24 atoms): 5 to 110 s each on 16 vCPUs (AMD EPYC, Intel Xeon).", "LDA forces on displaced atoms in VASP, 3 runs (16 to 24 atoms): 42 to 377 s each on 16 vCPUs (AMD EPYC).", "LDA permittivity and Born charges by perturbation theory in VASP (24 atoms): 252 s on 16 vCPUs (AMD EPYC).", "LDA relaxation under constant forces in VASP (24 atoms): 98 s on 16 vCPUs (AMD EPYC).", "a search with the learned potential PET-MAD, 8 runs (24 atoms): 88 to 135 s each on 32 vCPUs (AMD EPYC, Intel Xeon).", "r²SCAN+rVV10 levels on a fine mesh in VASP (24 atoms): 232 s on 16 vCPUs (Intel Xeon).", "PBEsol levels on a fine mesh in VASP, 4 runs (8 to 24 atoms): 25 to 166 s each on 16 vCPUs (AMD EPYC, Intel Xeon).", "LDA levels on a fine mesh in VASP (24 atoms): 90 s on 16 vCPUs (Intel Xeon).", "HSE06 single point in VASP, 3 runs (8 to 24 atoms): 30 to 140 s each on 32 vCPUs (AMD EPYC, Intel Xeon).", "dielectric-dependent hybrid single point in VASP (24 atoms): 106 s on 32 vCPUs (Intel Xeon).", "a relaxation with the learned potential PET-MAD (24 atoms): 39 s on 8 vCPUs (Intel Xeon)."]}